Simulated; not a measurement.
{"formula": "W2RhPt", "space_group": "Pmm2", "property": "Bader charges", "method": {"name": "r²SCAN, with Bader's analysis of the density", "program": "our DFT code", "known_error": "In our tests on over 100 crystals, our DFT code's and VASP's mean charges of an element differed by 0.01 e in the median, and by about 0.3 e at most, in perchlorates, where our DFT code's match a calculation with all the electrons."}, "notes": ["A Bader charge is not an oxidation state: in a salt it's usually smaller, and in an alloy it also counts how the atoms share the space.", "Our own script averages the atoms' charges, and gives any maximum of the density on a bond between two like atoms of a non-metal or metalloid to those atoms.", "Electrons between the atoms, as in an electride, count as an atom's unless the density has a maximum there.", "The values leave out spin–orbit coupling."], "values": {"mean_charges_e": {"W": 0.79, "Rh": -0.6, "Pt": -0.97}, "mean_basin_volumes_Å3": {"W": 13.7, "Rh": 15.2, "Pt": 17.0}}, "structure": {"cell": {"a": 2.739, "b": 4.454, "c": 4.891}, "sites": [["W", "1a", 0, 0, 0], ["W", "1b", 0, 0.5, 0.3351], ["Rh", "1c", 0.5, 0, 0.4963], ["Pt", "1d", 0.5, 0.5, 0.8334]], "relaxed_in": "r²SCAN", "starting_structure": "a calculated one from the Alexandria database"}, "ground_state": {"method": "r²SCAN", "program": "our DFT code", "energy_above_hull_meV_per_atom": 14, "magnetic_order": "none"}, "run_times": {"this_property": ["Our DFT code, r²SCAN single point with Bader charges (4 atoms, 3,520 k-points): 43 s on 4 vCPUs (AMD EPYC)."]}}